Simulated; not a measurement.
{"formula": "Ba2GaUO6", "space_group": "Fm-3m", "property": "magnetic ordering temperature, exchange couplings and magnons", "method": {"name": "r²SCAN+U (U = 1 eV on uranium) fit to collinear orders' energies, with a classical Monte Carlo", "program": "The DFT code and UppASD 6.0.2", "known_error": "Our tests had too few crystals with such spins to give its error."}, "notes": ["These values belong to the calculated collinear order, which may well not be the real one, and another order would have others.", "The couplings are from the energies of collinear orders, with the relaxed crystal held. 10 runs were made, in cells of up to 40 atoms. The k-meshes have 16 to 36 points.", "The Curie–Weiss temperature is much rougher than an ordering temperature, and can have the wrong sign where couplings compete.", "With the same couplings, quantum spins S would have mean-field and Curie–Weiss temperatures (S + 1)/S times as large as these classical ones.", "With a U the couplings and magnons may still be too strong. Classical spins order too low, which can hide that in the temperature.", "The remaining notes are on the crystal's structure and ground state.", "The ground state's moments on uranium are the spins alone, without the orbital moments that spin–orbit coupling brings. The real moments on uranium, and their order, may be quite different, or they may vanish.", "In our tests on UO₂, CeO₂ and CeF₃, the gap in r²SCAN+U was about 1 to 3 eV too narrow (against the measured gaps in Chen and Kaltsoyannis, J. Phys. Chem. C 126, 11426, 2022; Lukens et al., Chemical Science, 2023; and Itoh et al., Journal of Luminescence, 2009).", "With spin–orbit coupling a gap in r²SCAN+U is usually too narrow, so it needn't be nearer the real one than the gap without.", "r²SCAN+U can choose the wrong magnetic order, or give one to a crystal that really has none."], "caution": "Some of these results are doubtful; see the notes after them.", "values": {"neel_temperature_K": null}, "structure": {"cell": {"a": 8.33}, "sites": [["Ba", "8c", 0.25, 0.25, 0.25], ["Ga", "4a", 0, 0, 0], ["U", "4b", 0.5, 0.5, 0.5], ["O", "24e", 0.2421, 0, 0]], "relaxed_in": "r²SCAN+U (U = 1 eV on uranium)", "starting_structure": "a calculated one from the Alexandria database"}, "ground_state": {"method": "r²SCAN+U", "program": "dft", "energy_above_hull_meV_per_atom": 0, "magnetic_order": "antiferromagnetic"}, "notes_on_the_results": {"notes": ["Because of the f moments of U, none of the figures below is given as a value.", "They are fitted to E = −Σ J e·e over pairs of unit vectors, so a positive J favours parallel spins. There are 2 couplings, out to 8.3 Å, which take in those of longer bonds. The fit misses the energies by 0.00 meV per spin, where those energies span 1.4 meV per spin. The spins are U 1.0 μB, by the orders' net moments. Spin–orbit coupling is left out, and the functional describes the f moments of U badly, so what follows may be far from the truth. One of the orders lies 0.37 meV per spin below the calculated order.", "The chief couplings in meV, each with the first atom's number of such neighbours and how their spins lie: U–U −0.17 (12 at 5.89 Å, half opposed), 0.00 (6 at 8.33 Å, opposed).", "All of one atom's couplings add up to: U −0.02 meV. In such a sum each counts as positive where it favours this order. In the model, parallel spins lie 1.0 meV per spin above this order, with the structure held.", "Cooled in UppASD, the model ends in another collinear order, 0.37 meV per spin below this order. In that state the U–U pairs at 5.89 Å that are parallel in this order have a mean cosine of −0.34, and the U–U pairs at 5.89 Å that are opposed in this order have a mean cosine of −0.34.", "In a classical Monte Carlo (UppASD) the cooled state orders at 1.0 K, against 2.8 K in mean field. That state isn't the collinear order that was calculated. The Curie–Weiss temperature is −7.9 K for these classical spins."]}, "run_times": {"this_property": ["r²SCAN+U single point, 6 runs (spin-polarised): from 14 s (20 atoms, 36 k-points) to 36 s (40 atoms, 16 k-points) on 4 vCPUs (AMD EPYC), summing to 2.1 min.", "r²SCAN+U single point, 4 runs (40 atoms, 16 k-points, spin-polarised): 21 to 34 s each on 16 vCPUs, summing to 1.8 min.", "UppASD, classical Heisenberg Monte Carlo temperature scan with the model's ground state (2 spins and 18 couplings per cell, supercells of some thousands of spins): 48 s on 16 vCPUs (AMD EPYC).", "Together these used 49 vCPU-minutes."]}}